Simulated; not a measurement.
{"formula": "Ag2BeSnTe4", "space_group": "I-42m", "property": "phonon spectrum", "method": {"name": "harmonic phonons by finite displacements in r²SCAN+rVV10", "program": "The DFT code for the forces and phonopy 4.13 for the interpolation, with our own scripts for the force constants and sums", "known_error": "In our tests on crystals that r²SCAN makes metals without moments, the entropy at 298 K was typically 2% from the measured one and at worst 13% too low (13 crystals), the highest optical frequency at Γ, without any longitudinal shift, typically 4% and at worst 14% (14), and the zone's boundary wasn't tested."}, "notes": ["The force constants are from frozen waves at 4 distinct wavevectors, on a superlattice that is at least 12 Å across. The softest waves were calculated again with more k-points.", "The electrons are smeared by 0.15 eV, which weakens any anomaly that comes from the Fermi surface.", "The sums over the modes are given whether or not the crystal survives to each temperature, and leave out anharmonicity, thermal expansion and the electrons' part.", "The k-points can move a metal's low modes far: in our tests a denser mesh raised one by half in one metal, and made a large imaginary one real in another.", "An instability that the Fermi surface causes between the calculated wavevectors could be missed, as could a weak one to a uniform strain.", "The Debye temperature is that of a Debye spectrum with the same mean frequency, and can lie far from the usual one, which rests on the sound waves.", "The dispersion's lines are in the reciprocal axes of the conventional cell, and run from Γ up to the wave that doubles the primitive cell. A point with * is interpolated, which is least sure for the lowest branches, and can make a real mode imaginary.", "Wavevectors q are in the reciprocal axes of the conventional cell.", "The values leave out spin–orbit coupling.", "The remaining notes are on the crystal's structure and ground state.", "r²SCAN+rVV10 puts Cu's and Ag's filled d levels too high, so such a compound's gap is typically 0.6 to 1.1 eV too narrow, and can close."], "caution": "Some of these results are doubtful; see the notes after them.", "structure": {"cell": {"a": 6.051, "c": 13.025}, "sites": [["Ag", "4d", 0, 0.5, 0.25], ["Be", "2a", 0, 0, 0], ["Sn", "2b", 0, 0, 0.5], ["Te", "8i", 0.226, 0.226, 0.1182]], "relaxed_in": "r²SCAN+rVV10", "starting_structure": "a calculated one, made by putting other elements into a structure from the Materials Project or the Crystallography Open Database and relaxing it with the learned potential PET-OMat"}, "values": {"has_imaginary_modes": false, "highest_frequency_cm-1": 456, "optical_frequencies_at_gamma_cm-1": [35, 35, 40, 60, 60, 70, 122, 124, 125, 125, 125, 135, 135, 141, 164, 171, 171, 173, 371, 371, 453], "frequencies_at_zone_boundary_cm-1": {"q = (1/2, 1/2, 0)": [19, 27, 33, 34, 37, 43, 53, 58, 90, 106, 111, 124, 130, 130, 133, 145, 151, 158, 172, 173, 179, 372, 382, 451], "q = (0, 0, 1)": [25, 27, 27, 40, 40, 51, 51, 54, 82, 84, 127, 129, 129, 133, 133, 138, 151, 157, 172, 172, 174, 378, 378, 456], "q = (1/2, 0, 1/2)": [31, 34, 37, 38, 53, 56, 64, 67, 82, 100, 112, 119, 128, 130, 142, 144, 150, 151, 167, 175, 179, 376, 380, 429]}, "dispersion_cm-1": {"(ζ, 0, 0)": {"ζ = 0": [0, 0, 0, 35, 35, 40, 60, 60, 70, 122, 124, 125, 125, 125, 135, 135, 141, 164, 171, 171, 173, 371, 371, 453], "ζ = 1/4*": [22, 23, 38, 39, 47, 49, 53, 59, 72, 112, 120, 121, 127, 129, 137, 141, 142, 161, 168, 174, 175, 373, 375, 441], "ζ = 1/2*": [29, 35, 37, 40, 51, 57, 65, 67, 79, 105, 109, 121, 126, 130, 142, 144, 150, 151, 167, 175, 179, 376, 380, 429], "ζ = 3/4*": [27, 30, 32, 45, 48, 55, 55, 60, 82, 92, 116, 127, 128, 132, 138, 142, 149, 156, 170, 175, 176, 377, 379, 443], "ζ = 1": [25, 27, 27, 40, 40, 51, 51, 54, 82, 84, 127, 129, 129, 133, 133, 138, 151, 157, 172, 172, 174, 378, 378, 456]}, "(ζ, ζ, 0)": {"ζ = 0": [0, 0, 0, 35, 35, 40, 60, 60, 70, 122, 124, 125, 125, 125, 135, 135, 141, 164, 171, 171, 173, 371, 371, 453], "ζ = 1/8*": [15, 16, 31, 37, 40, 46, 57, 57, 72, 114, 122, 123, 127, 130, 135, 137, 142, 162, 171, 172, 174, 372, 373, 447], "ζ = 1/4*": [24, 33, 36, 43, 46, 48, 49, 65, 73, 107, 117, 123, 129, 131, 134, 140, 149, 158, 171, 173, 176, 373, 378, 441], "ζ = 3/8*": [25, 29, 37, 39, 45, 45, 50, 56, 86, 105, 113, 123, 130, 131, 132, 144, 153, 155, 172, 173, 178, 372, 381, 446], "ζ = 1/2": [19, 27, 33, 34, 37, 43, 53, 58, 90, 106, 111, 124, 130, 130, 133, 145, 151, 158, 172, 173, 179, 372, 382, 451]}, "(0, 0, ζ)": {"ζ = 0": [0, 0, 0, 35, 35, 40, 60, 60, 70, 122, 124, 125, 125, 125, 135, 135, 141, 164, 171, 171, 173, 371, 371, 453], "ζ = 1/4*": [11, 11, 22, 36, 36, 38, 58, 58, 69, 120, 123, 126, 126, 126, 135, 135, 143, 163, 171, 171, 173, 372, 372, 454], "ζ = 1/2*": [20, 20, 33, 39, 39, 42, 54, 54, 65, 110, 125, 127, 127, 130, 135, 135, 147, 161, 172, 172, 173, 375, 375, 455], "ζ = 3/4*": [25, 25, 27, 40, 40, 52, 52, 54, 68, 98, 127, 128, 128, 134, 134, 136, 150, 159, 172, 172, 174, 377, 377, 456], "ζ = 1": [25, 27, 27, 40, 40, 51, 51, 54, 82, 84, 127, 129, 129, 133, 133, 138, 151, 157, 172, 172, 174, 378, 378, 456]}}, "density_of_states": {"bin_width_cm-1": 25, "percent_of_modes": [2, 20, 13, 3, 12, 20, 14, 4, 0, 0, 0, 0, 0, 0, 2, 6, 0, 4, 0]}, "mean_frequency_cm-1": 138, "mean_frequency_by_element_cm-1": {"Ag": 83, "Be": 386, "Sn": 124, "Te": 108}, "debye_temperature_of_the_mean_frequency_K": 266, "widest_gap_cm-1": 192, "branch_groups": [{"branches": 21, "range_cm-1": [0, 179], "kinetic_energy_percent": {"Te": 57, "Ag": 29, "Sn": 14}}, {"branches": 2, "range_cm-1": [371, 382], "kinetic_energy_percent": {"Be": 96}}, {"branches": 1, "range_cm-1": [429, 456], "kinetic_energy_percent": {"Be": 96}}], "zero_point_energy_meV_per_atom": 25.8, "vibrational_free_energy_meV_per_atom": {"50 K": 24, "100 K": 16, "200 K": -12, "298 K": -51, "600 K": -215, "1000 K": -492}, "vibrational_entropy_J_per_K_mol_atoms": {"50 K": 9.1, "100 K": 19.6, "200 K": 33.8, "298 K": 43.0, "600 K": 59.9, "1000 K": 72.5}, "isochoric_heat_capacity_J_per_K_mol_atoms": {"50 K": 11.7, "100 K": 18.2, "200 K": 22.3, "298 K": 23.6, "600 K": 24.6, "1000 K": 24.8}, "isochoric_specific_heat_at_298_K_J_per_g_K": 0.221, "mean_on_site_force_constant_N_per_m": {"Ag": 58, "Be": 82, "Sn": 134, "Te": 110}, "rms_displacement_along_one_axis_at_298_K_Å": {"Ag": 0.173, "Be": 0.129, "Sn": 0.117, "Te": 0.127}, "rms_displacement_along_one_axis_at_0_K_Å": {"Ag": 0.053, "Be": 0.075, "Sn": 0.041, "Te": 0.042}, "rms_displacement_by_axis_at_298_K_Å": {"Ag": {"c": 0.163, "perpendicular to c": 0.178}, "Be": {"c": 0.131, "perpendicular to c": 0.128}, "Sn": {"c": 0.123, "perpendicular to c": 0.113}, "Te": {"c": 0.119, "perpendicular to c": 0.131}}}, "ground_state": {"method": "r²SCAN+rVV10", "program": "dft", "energy_above_hull_meV_per_atom": 59, "magnetic_order": "none"}, "notes_on_the_results": {"notes": ["The zone's boundary is listed only where a wave doubles the cell. The softest mode there has 56% of its kinetic energy on Ag and 44% on Te, and moves the atoms mostly perpendicular to c. Ag moves furthest.", "It's calculated as a metal, without LO–TO splitting, so if the real crystal has a gap, the top of each band of modes may be too low."]}, "run_times": {"this_property": ["r²SCAN+rVV10 single point (8 atoms, 8×8×8 k-mesh): 47 s on 4 vCPUs (AMD EPYC).", "r²SCAN+rVV10 single point, 43 runs: from 22 s (8 atoms, 1,024 k-points) to 3.2 min (16 atoms, 512 k-points) on 16 vCPUs (AMD EPYC), summing to 56 min.", "phonopy, phonon spectrum and thermal properties from given force constants (8 atoms): 2 s on 4 vCPUs (AMD EPYC).", "phonopy, phonon density of states from given force constants (8 atoms): 2 s on 4 vCPUs (AMD EPYC).", "phonopy, phonon dispersion from given force constants (8 atoms): 2 s on 4 vCPUs (AMD EPYC).", "Together these used 15 vCPU-hours."]}}